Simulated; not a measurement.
{"formula": "Nb2O5", "space_group": "C2/c", "property": "Seebeck coefficient against doping and temperature", "of": {"carriers": "electrons"}, "method": {"name": "Boltzmann equation at a constant relaxation time, on HSE06's bands with spin–orbit coupling, as our own script fitted them to its levels and r²SCAN's", "program": "The DFT code and BoltzTraP2 26.3.1", "known_error": "In our only tests with gaps over 1 eV in r²SCAN, on three oxides and TiCoSb, whose gaps reach 2.2 eV, it fell short of all 14 measured coefficients, typically by a third."}, "notes": ["BoltzTraP2 interpolated the bands from 338 k-points that symmetry leaves distinct, and misses further points near the edges by about 2 meV.", "Each mass is that of one parabolic band with as many electrons and the same conductivity or Seebeck coefficient.", "The values without an axis are for grains of all orientations side by side. In so low a symmetry the axes are the conductivity's principal ones, which are found anew at each doping and temperature.", "While one sign of carrier conducts, the coefficient depends on how the relaxation time changes with energy, and not on its length. The second set of values has scattering in proportion to the density of states, which in doped crystals missed measurements by more, nearly always falling short, and sometimes had the wrong sign.", "Doping only moves the Fermi level in the static crystal's bands, which is crude at 10²¹ per cm³. Phonon drag and polarons are left out, and whether the crystal can be so doped or so heated isn't calculated.", "The remaining notes are on the crystal's structure and ground state.", "In a wide-gap oxide of Ti, V, Nb, Ta, Mo or W, the gap in r²SCAN is typically 0 to 15% below the measured edge of absorption, by our tests."], "caution": "Some of these results are doubtful; see the notes after them.", "values": {"net_doping_per_cm3": [1e+18, 1e+19, 1e+20, 1e+21], "seebeck_coefficient_microvolt_per_K": {"300 K": [-625, -428, -236, -90], "600 K": [-732, -534, -338, -164], "900 K": [-791, -593, -396, -208]}, "seebeck_coefficient_with_scattering_by_density_of_states_microvolt_per_K": {"300 K": [-563, -366, -178, -20], "600 K": [-658, -459, -264, -93], "900 K": [-722, -524, -328, -148]}, "seebeck_coefficient_by_axis_microvolt_per_K": {"best conducting": {"300 K": [-623, -426, -233, -80], "600 K": [-724, -526, -331, -157], "900 K": [-786, -588, -390, -204]}, "second": {"300 K": [-627, -430, -239, -105], "600 K": [-742, -544, -349, -172], "900 K": [-796, -598, -401, -210]}, "third": {"300 K": [-635, -437, -248, -117], "600 K": [-754, -556, -360, -181], "900 K": [-806, -608, -410, -218]}}, "conductivity_over_relaxation_time_1e18_per_ohm_m_s": {"300 K": [0.02, 0.2, 2.0, 16], "600 K": [0.016, 0.16, 1.6, 14], "900 K": [0.013, 0.13, 1.3, 12]}, "conductivity_over_relaxation_time_by_axis_1e18_per_ohm_m_s": {"best conducting": {"300 K": [0.043, 0.43, 4.2, 32], "600 K": [0.032, 0.32, 3.2, 26], "900 K": [0.026, 0.26, 2.5, 23]}, "second": {"300 K": [0.011, 0.1, 1.0, 8.7], "600 K": [0.0088, 0.088, 0.87, 7.9], "900 K": [0.0075, 0.075, 0.74, 7.0]}, "third": {"300 K": [0.008, 0.08, 0.79, 7.5], "600 K": [0.0073, 0.073, 0.72, 6.9], "900 K": [0.0066, 0.066, 0.65, 6.3]}}, "fermi_level_above_the_conduction_band_bottom_eV": {"300 K": [-0.12, -0.06, 0.0, 0.11], "600 K": [-0.31, -0.19, -0.07, 0.08], "900 K": [-0.53, -0.35, -0.17, 0.03]}, "conductivity_mass_in_electron_masses": {"300 K": [1.4, 1.4, 1.4, 1.8], "600 K": [1.7, 1.8, 1.8, 2.1], "900 K": [2.1, 2.1, 2.1, 2.3]}, "seebeck_mass_in_electron_masses": {"300 K": [2.8, 2.8, 2.8, 3.2], "600 K": [3.2, 3.2, 3.2, 3.5], "900 K": [3.3, 3.3, 3.4, 3.4]}, "highest_power_factor_over_relaxation_time_1e10_W_per_m_K2_s": {"300 K": 14, "600 K": 37, "900 K": 52}, "doping_at_that_power_factor_per_cm3": {"300 K": 4e+20, "600 K": 1e+21, "900 K": 1e+21}, "seebeck_coefficient_at_that_power_factor_microvolt_per_K": {"300 K": -140, "600 K": -164, "900 K": -208}, "gap_of_these_bands_eV": 4.07}, "structure": {"cell": {"a": 12.795, "b": 4.893, "c": 5.578, "beta": 104.56}, "sites": [["Nb", "8f", 0.1403, 0.2423, 0.251], ["O", "4e", 0, 0.1057, 0.25], ["O", "8f", 0.1099, 0.4453, 0.9733], ["O", "8f", 0.2055, 0.07, 0.628]], "relaxed_in": "r²SCAN", "starting_structure": "a measured one from the Crystallography Open Database"}, "ground_state": {"method": "r²SCAN", "program": "dft", "energy_above_hull_meV_per_atom": 0, "magnetic_order": "none"}, "notes_on_the_results": {"notes": ["The bands are r²SCAN's, corrected by a fit to HSE06's own levels at 42 k-points. Near the edges the fit misses a point that is left out of it by about 4 meV, on average.", "The bands have a gap of 4.07 eV, against a gap of 3.05 eV in r²SCAN with spin–orbit coupling.", "Within 0.3 eV of their bottom, the conduction bands have minima at a point near k = (0.76, 0, −0.36) (2 valleys) and at the zone-boundary point k = (0.5, 0.5, 0) (one valley, 0.14 eV higher). Here k is in the reciprocal axes of the conventional cell. Valleys with a barrier of under 15 meV between them count as one.", "The highest power factor is sought among the dopings of 10¹⁷ to 10²¹ per cm³ that give the coefficient the carriers' own sign, and leave the Fermi level within 0.5 eV of the gap. At 600 and 900 K it is still rising at one of those limits."]}, "run_times": {"this_property": ["r²SCAN+SOC single point with band energies, 6 runs (14 atoms, 60 k-points): from 20 s (bands at 13 k-points) to 1.8 min (bands at 116 k-points) on 16 vCPUs, summing to 5.7 min.", "Gaussian-process model of a hybrid's correction to the bands, 3 runs: 2 to 3 s each on 4 vCPUs (Intel Xeon), summing to 7 s.", "HSE06+SOC single point with band energies, 2 runs (14 atoms, 30 k-points, light settings): 4.4 min (bands at 12 k-points) and 6.5 min (bands at 18 k-points) on 16 vCPUs (AMD EPYC).", "BoltzTraP2, band interpolation and Boltzmann transport (14 atoms, 13 bands, 338 irreducible k-points): 8 s on 4 vCPUs (Intel Xeon).", "BoltzTraP2, band interpolation and search for valleys (14 atoms, 13 bands, 338 irreducible k-points): 4 s on 4 vCPUs (Intel Xeon).", "Together these used 4.4 vCPU-hours."]}}